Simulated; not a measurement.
{"material": "amorphous Ga₀.₉Al₀.₁O₁.₅ on Si", "family": "amorphous insulators on silicon, germanium and other cubic channels", "design": {"channel": "Si", "host": "Ga", "guest": "Al", "share": 0.1, "nitrogen": 0}, "what": "one periodic stack of amorphous Ga₀.₉Al₀.₁O₁.₅ and Si(001), with two interfaces", "formula": "Al5Ga49O97Si88", "method": "A stack is periodic, with two abrupt interfaces on Si(001), and has no native oxide, interlayer, hydrogen or fixed charge. The insulator has just enough extra anions to take the electrons of the faces' cut bonds. The insulator was melted and quenched between the faces by the learned potential PET-MAD, with every mass set to 25 u, under restraints that keep the channel whole, its back bonds free of anions, the anions apart and the film unpolarised. Then r²SCAN relaxed it for up to about eight steps at one k-point, with the channel's inner planes held, and lined up the two sides by the potentials at their atoms. The insulator's edges are medians over 6 cells of the glass alone, which PET-MAD quenched and r²SCAN relaxed. They are from PBE0 with 1/ε∞ of exact exchange, in one snapshot of PET-MAD's zero-point and 300 K vibrations. The channel's edges are HSE06's at r²SCAN's lattice, with the valence edge raised as spin–orbit coupling raises r²SCAN's. The code is our DFT code, but for the channel's lattice and spin–orbit shift and the glass's ε∞, which are VASP's.", "check_against_measurements": {"summary": "This method failed its check, against internal photoemission from one group on 12 channels and photoemission from seven groups on silicon. Between channels, a change in the insulator's conduction edge over the channel's valence edge was 0.68 eV off (root mean square), where 0.5 was allowed and predicting no change gives 0.70. A change of insulator was 0.69 eV off for electrons, against 0.64, and 0.87 for holes, against 0.92. Without silica, both were about twice as far off as predicting no change. Against internal photoemission, the conduction edges of insulators other than silica lay 0.5 eV too low on silicon, on average, and 0.5 eV too high on germanium. Barriers for holes were 0.7 eV too high on average, and Al₂O₃'s and HfO₂'s on silicon 0.9 to 2.3 eV too high. Nine of the alloy channels weren't compared, SiGe among them. The channel's gap, which the barrier for electrons subtracts, is unchecked, as are the density, the permittivity and the bonds.", "properties": {}}, "caveats": ["The potential feels no long-range field, and it sets where the ions near the interface end up, and so the interface's dipole. Melting eight pairs again in r²SCAN moved their mean barriers by up to 0.7 eV, and the standard errors leave that out.", "A stack has a gap if r²SCAN gives it over 0.3 eV at its one k-point. The others are averaged in, and the mean is unsound if they are the majority.", "By our own rule, a cell is partly crystallised if its cations' strongest Bragg peak is over half a perfect crystal's. Glassy ones have 0.15 to 0.4 of it, and some lie between.", "The hybrid's gaps of these glasses can miss those of real films by about 2 eV either way. Silica's is 9.9 eV against a measured 8.9 (Afanas'ev and Stesmans, 2000)."], "this_stack": {"electron_barrier_ev": null, "hole_barrier_ev": null, "r2scan_gap_at_one_k_point_ev": 0.089}, "mean_of_all_stacks": {"electron_barrier_ev": null, "hole_barrier_ev": null, "percent_with_a_gap": 0.0}, "partly_crystallised": false, "strongest_bragg_peak_of_the_cations": 0.243, "mean_atom_of_the_channel_faces": {"bonds_to_insulator_anions": 2.062, "bonds_to_insulator_cations": 0.0, "bonds_along_the_face": 0.0, "share_with_under_four_bonds": 0.0}, "largest_force_left_ev_angstrom": 0.087, "quench_ps": 13.8, "structure_from_learned_potential": {"lattice_angstrom": [[10.88, 0.0, 0.0], [0.0, 10.88, 0.0], [0.0, 0.0, 32.379]], "sites_fractional": [["Si", 0.0207, 0.0111, 0.4206], ["Si", 0.2287, 0.2217, 0.4244], ["Si", 0.0121, 0.5197, 0.4252], ["Si", 0.2267, 0.7243, 0.426], ["Si", 0.5224, 0.0145, 0.4125], ["Si", 0.7243, 0.2285, 0.4185], ["Si", 0.5248, 0.5023, 0.4204], ["Si", 0.7235, 0.7216, 0.4167], ["Si", 0.1233, 0.3732, 0.3834], ["Si", 0.3704, 0.1253, 0.3776], ["Si", 0.1282, 0.8678, 0.3797], ["Si", 0.3708, 0.6155, 0.383], ["Si", 0.6261, 0.3702, 0.3748], ["Si", 0.8783, 0.1236, 0.3801], ["Si", 0.6264, 0.8683, 0.374], ["Si", 0.8773, 0.6214, 0.3784], ["Si", 0.0002, 0.2523, 0.338], ["Si", 0.2488, 0.9961, 0.3364], ["Si", 0.9992, 0.7499, 0.3366], ["Si", 0.2475, 0.4956, 0.3385], ["Si", 0.4955, 0.2484, 0.3351], ["Si", 0.7537, 0.0001, 0.3359], ["Si", 0.4918, 0.7431, 0.3368], ["Si", 0.7526, 0.4987, 0.3355], ["Si", 0.125, 0.125, 0.294], ["Si", 0.375, 0.375, 0.294], ["Si", 0.125, 0.625, 0.294], ["Si", 0.375, 0.875, 0.294], ["Si", 0.625, 0.125, 0.294], ["Si", 0.875, 0.375, 0.294], ["Si", 0.625, 0.625, 0.294], ["Si", 0.875, 0.875, 0.294], ["Si", 0.0, 0.0, 0.252], ["Si", 0.25, 0.25, 0.252], ["Si", 0.0, 0.5, 0.252], ["Si", 0.25, 0.75, 0.252], ["Si", 0.5, 0.0, 0.252], ["Si", 0.75, 0.25, 0.252], ["Si", 0.5, 0.5, 0.252], ["Si", 0.75, 0.75, 0.252], ["Si", 0.125, 0.375, 0.21], ["Si", 0.375, 0.125, 0.21], ["Si", 0.125, 0.875, 0.21], ["Si", 0.375, 0.625, 0.21], ["Si", 0.625, 0.375, 0.21], ["Si", 0.875, 0.125, 0.21], ["Si", 0.625, 0.875, 0.21], ["Si", 0.875, 0.625, 0.21], ["Si", 0.0, 0.25, 0.168], ["Si", 0.25, 0.0, 0.168], ["Si", 0.0, 0.75, 0.168], ["Si", 0.25, 0.5, 0.168], ["Si", 0.5, 0.25, 0.168], ["Si", 0.75, 0.0, 0.168], ["Si", 0.5, 0.75, 0.168], ["Si", 0.75, 0.5, 0.168], ["Si", 0.125, 0.125, 0.126], ["Si", 0.375, 0.375, 0.126], ["Si", 0.125, 0.625, 0.126], ["Si", 0.375, 0.875, 0.126], ["Si", 0.625, 0.125, 0.126], ["Si", 0.875, 0.375, 0.126], ["Si", 0.625, 0.625, 0.126], ["Si", 0.875, 0.875, 0.126], ["Si", 0.9989, 0.0054, 0.0812], ["Si", 0.2542, 0.2443, 0.0825], ["Si", 0.0022, 0.5014, 0.0825], ["Si", 0.2512, 0.7467, 0.0842], ["Si", 0.5068, 0.9979, 0.082], ["Si", 0.7499, 0.2465, 0.0819], ["Si", 0.5031, 0.4999, 0.0835], ["Si", 0.7564, 0.7457, 0.0819], ["Si", 0.1425, 0.3858, 0.0441], ["Si", 0.3855, 0.125, 0.0383], ["Si", 0.1353, 0.8795, 0.0427], ["Si", 0.3723, 0.6189, 0.0415], ["Si", 0.6349, 0.383, 0.0404], ["Si", 0.864, 0.1194, 0.0351], ["Si", 0.6313, 0.8685, 0.039], ["Si", 0.8916, 0.6313, 0.037], ["Si", 0.9253, 0.2466, 0.979], ["Si", 0.2818, 0.9722, 0.999], ["Si", 0.0142, 0.7734, 0.9948], ["Si", 0.2756, 0.4726, 0.9959], ["Si", 0.4932, 0.275, 0.9994], ["Si", 0.7785, 0.9541, 0.9914], ["Si", 0.482, 0.7621, 0.0011], ["Si", 0.7842, 0.4864, 0.9967], ["Ga", 0.1372, 0.0551, 0.8526], ["Al", 0.0134, 0.2775, 0.8029], ["O", 0.4848, 0.8909, 0.5313], ["O", 0.7751, 0.0613, 0.863], ["O", 0.8982, 0.3893, 0.9898], ["O", 0.5983, 0.8207, 0.7284], ["O", 0.4927, 0.2184, 0.6412], ["Ga", 0.46, 0.7847, 0.8724], ["Ga", 0.4383, 0.3356, 0.6004], ["O", 0.9391, 0.4685, 0.4655], ["O", 0.8193, 0.5691, 0.8557], ["O", 0.2891, 0.7659, 0.7351], ["Ga", 0.3414, 0.9313, 0.7352], ["O", 0.0734, 0.228, 0.9723], ["O", 0.629, 0.1144, 0.4243], ["Ga", 0.762, 0.8213, 0.7529], ["Al", 0.0312, 0.8163, 0.8373], ["O", 0.5188, 0.8288, 0.6319], ["O", 0.1923, 0.188, 0.8854], ["Ga", 0.0665, 0.6901, 0.6786], ["Ga", 0.5658, 0.3382, 0.5047], ["Ga", 0.7116, 0.4756, 0.5891], ["O", 0.0471, 0.8865, 0.7853], ["O", 0.4776, 0.601, 0.6829], ["O", 0.8759, 0.5398, 0.5749], ["Ga", 0.1885, 0.0309, 0.5563], ["Ga", 0.5976, 0.0287, 0.5247], ["O", 0.7248, 0.511, 0.6998], ["O", 0.4042, 0.7086, 0.8217], ["O", 0.7383, 0.5229, 0.9505], ["O", 0.4231, 0.9984, 0.6899], ["Ga", 0.5188, 0.7699, 0.7815], ["Ga", 0.5095, 0.65, 0.6301], ["Ga", 0.3968, 0.3671, 0.744], ["O", 0.278, 0.084, 0.8125], ["O", 0.1423, 0.8449, 0.6611], ["O", 0.4378, 0.925, 0.7797], ["O", 0.9399, 0.6296, 0.6479], ["Ga", 0.2038, 0.1691, 0.7666], ["O", 0.82, 0.6844, 0.7815], ["Ga", 0.3673, 0.1578, 0.6757], ["O", 0.6913, 0.0197, 0.6642], ["Ga", 0.8628, 0.9514, 0.57], ["O", 0.2984, 0.4819, 0.856], ["O", 0.1224, 0.1169, 0.4321], ["Ga", 0.6179, 0.6045, 0.9254], ["Ga", 0.8579, 0.8636, 0.4917], ["O", 0.9684, 0.9498, 0.4623], ["O", 0.476, 0.9521, 0.4544], ["O", 0.1984, 0.0167, 0.7317], ["O", 0.9301, 0.3025, 0.5387], ["O", 0.4554, 0.9466, 0.8664], ["O", 0.2867, 0.9265, 0.5899], ["Ga", 0.1477, 0.7591, 0.7675], ["Ga", 0.9402, 0.7026, 0.5911], ["O", 0.0842, 0.6741, 0.8145], ["O", 0.013, 0.2794, 0.6129], ["Ga", 0.5684, 0.9102, 0.681], ["Ga", 0.3477, 0.1996, 0.5154], ["O", 0.4383, 0.2524, 0.8664], ["O", 0.6931, 0.3745, 0.7924], ["O", 0.3222, 0.2281, 0.7266], ["Ga", 0.1829, 0.2703, 0.6115], ["O", 0.7125, 0.3241, 0.627], ["O", 0.015, 0.1054, 0.8177], ["O", 0.5519, 0.2324, 0.9553], ["O", 0.1576, 0.4376, 0.5754], ["O", 0.2128, 0.1309, 0.6504], ["O", 0.5379, 0.4702, 0.6138], ["O", 0.6622, 0.8389, 0.8092], ["O", 0.2824, 0.7862, 0.4675], ["Ga", 0.394, 0.5409, 0.8087], ["O", 0.2479, 0.1876, 0.566], ["O", 0.8156, 0.7924, 0.6977], ["Ga", 0.5316, 0.3215, 0.9096], ["Ga", 0.8101, 0.2172, 0.8846], ["Ga", 0.5703, 0.282, 0.8247], ["O", 0.3022, 0.3778, 0.6325], ["Ga", 0.7556, 0.7168, 0.8426], ["O", 0.616, 0.7092, 0.8793], ["O", 0.9006, 0.8672, 0.9844], ["O", 0.2805, 0.027, 0.5086], ["O", 0.1556, 0.8823, 0.8651], ["Al", 0.4293, 0.0293, 0.8226], ["O", 0.9136, 0.8034, 0.5427], ["O", 0.179, 0.3043, 0.8055], ["O", 0.696, 0.4181, 0.5333], ["O", 0.3795, 0.8646, 0.9856], ["O", 0.2846, 0.2646, 0.468], ["O", 0.2324, 0.519, 0.9507], ["O", 0.4946, 0.49, 0.9102], ["Ga", 0.2269, 0.787, 0.6139], ["Ga", 0.9654, 0.5937, 0.7809], ["O", 0.8518, 0.2109, 0.9374], ["O", 0.2232, 0.9914, 0.9502], ["O", 0.8077, 0.986, 0.7679], ["Ga", 0.6129, 0.4099, 0.6665], ["O", 0.5029, 0.4321, 0.4634], ["O", 0.8105, 0.1061, 0.5945], ["O", 0.9643, 0.011, 0.6975], ["Ga", 0.8157, 0.4286, 0.8286], ["O", 0.0475, 0.6628, 0.7338], ["Ga", 0.8365, 0.3814, 0.4984], ["O", 0.4331, 0.3363, 0.5446], ["O", 0.0107, 0.0324, 0.9024], ["O", 0.6889, 0.6316, 0.6219], ["Ga", 0.6612, 0.1472, 0.6225], ["O", 0.7435, 0.9697, 0.9426], ["O", 0.3822, 0.3703, 0.9858], ["O", 0.9086, 0.2981, 0.8471], ["O", 0.0206, 0.0461, 0.5634], ["O", 0.8775, 0.8588, 0.6177], ["O", 0.946, 0.431, 0.7861], ["O", 0.7665, 0.7649, 0.4616], ["O", 0.3296, 0.726, 0.9046], ["O", 0.5649, 0.0569, 0.5829], ["O", 0.5371, 0.7041, 0.96], ["Al", 0.3705, 0.9017, 0.4899], ["Ga", 0.3311, 0.6148, 0.7077], ["Ga", 0.6436, 0.4807, 0.7508], ["Ga", 0.2802, 0.3059, 0.8525], ["O", 0.3121, 0.5133, 0.7527], ["Ga", 0.844, 0.9364, 0.6671], ["Ga", 0.1202, 0.1238, 0.9334], ["O", 0.3519, 0.6643, 0.6036], ["O", 0.7594, 0.9792, 0.5221], ["O", 0.4441, 0.3718, 0.7983], ["O", 0.5476, 0.598, 0.7749], ["Ga", 0.4613, 0.9207, 0.5875], ["Ga", 0.9942, 0.4224, 0.5761], ["O", 0.7376, 0.2856, 0.4657], ["Ga", 0.1232, 0.0115, 0.6797], ["Ga", 0.3312, 0.553, 0.9079], ["O", 0.569, 0.1156, 0.8078], ["O", 0.5465, 0.3673, 0.7171], ["Ga", 0.9748, 0.0374, 0.7641], ["O", 0.5227, 0.1659, 0.5026], ["O", 0.6694, 0.3118, 0.8728], ["O", 0.0357, 0.1988, 0.7507], ["Ga", 0.7048, 0.0106, 0.815], ["O", 0.1174, 0.6236, 0.4375], ["O", 0.8848, 0.8285, 0.8612], ["O", 0.2059, 0.5958, 0.6682], ["Al", 0.9394, 0.1841, 0.5766], ["Ga", 0.2325, 0.5391, 0.6129], ["O", 0.6214, 0.6159, 0.426], ["Ga", 0.2016, 0.8337, 0.9206], ["O", 0.1119, 0.6831, 0.5925], ["Ga", 0.7843, 0.644, 0.6704], ["Ga", 0.8583, 0.9585, 0.9018], ["O", 0.0856, 0.7537, 0.9506]]}, "structure_after_r2scan": {"lattice_angstrom": [[10.88, 0.0, 0.0], [0.0, 10.88, 0.0], [0.0, 0.0, 32.379]], "sites_fractional": [["Si", 0.0196, 0.0159, 0.4217], ["Si", 0.2259, 0.2263, 0.4252], ["Si", 0.0129, 0.5266, 0.4256], ["Si", 0.2261, 0.7293, 0.4254], ["Si", 0.5261, 0.0178, 0.4161], ["Si", 0.7243, 0.2332, 0.4187], ["Si", 0.5234, 0.5066, 0.4206], ["Si", 0.724, 0.7214, 0.4177], ["Si", 0.1222, 0.3767, 0.3841], ["Si", 0.3709, 0.126, 0.3804], ["Si", 0.1258, 0.8719, 0.3802], ["Si", 0.3706, 0.6194, 0.3833], ["Si", 0.6236, 0.3728, 0.3753], ["Si", 0.8777, 0.1266, 0.3805], ["Si", 0.6248, 0.8699, 0.3761], ["Si", 0.8769, 0.6239, 0.3785], ["Si", 0.0008, 0.2534, 0.338], ["Si", 0.2501, 0.9978, 0.3372], ["Si", 0.9998, 0.7513, 0.3366], ["Si", 0.2482, 0.4971, 0.3386], ["Si", 0.4951, 0.2475, 0.3358], ["Si", 0.7527, 0.0003, 0.3367], ["Si", 0.4931, 0.7449, 0.3372], ["Si", 0.7526, 0.4991, 0.3357], ["Si", 0.125, 0.125, 0.294], ["Si", 0.375, 0.375, 0.294], ["Si", 0.125, 0.625, 0.294], ["Si", 0.375, 0.875, 0.294], ["Si", 0.625, 0.125, 0.294], ["Si", 0.875, 0.375, 0.294], ["Si", 0.625, 0.625, 0.294], ["Si", 0.875, 0.875, 0.294], ["Si", 0.0, 0.0, 0.252], ["Si", 0.25, 0.25, 0.252], ["Si", 0.0, 0.5, 0.252], ["Si", 0.25, 0.75, 0.252], ["Si", 0.5, 0.0, 0.252], ["Si", 0.75, 0.25, 0.252], ["Si", 0.5, 0.5, 0.252], ["Si", 0.75, 0.75, 0.252], ["Si", 0.125, 0.375, 0.21], ["Si", 0.375, 0.125, 0.21], ["Si", 0.125, 0.875, 0.21], ["Si", 0.375, 0.625, 0.21], ["Si", 0.625, 0.375, 0.21], ["Si", 0.875, 0.125, 0.21], ["Si", 0.625, 0.875, 0.21], ["Si", 0.875, 0.625, 0.21], ["Si", 0.0, 0.25, 0.168], ["Si", 0.25, 0.0, 0.168], ["Si", 0.0, 0.75, 0.168], ["Si", 0.25, 0.5, 0.168], ["Si", 0.5, 0.25, 0.168], ["Si", 0.75, 0.0, 0.168], ["Si", 0.5, 0.75, 0.168], ["Si", 0.75, 0.5, 0.168], ["Si", 0.125, 0.125, 0.126], ["Si", 0.375, 0.375, 0.126], ["Si", 0.125, 0.625, 0.126], ["Si", 0.375, 0.875, 0.126], ["Si", 0.625, 0.125, 0.126], ["Si", 0.875, 0.375, 0.126], ["Si", 0.625, 0.625, 0.126], ["Si", 0.875, 0.875, 0.126], ["Si", 0.9961, 0.0078, 0.0817], ["Si", 0.252, 0.2447, 0.0827], ["Si", 0.9969, 0.5038, 0.0829], ["Si", 0.2487, 0.7489, 0.0848], ["Si", 0.5032, 0.0, 0.0826], ["Si", 0.7472, 0.2493, 0.0823], ["Si", 0.5008, 0.5012, 0.0838], ["Si", 0.7536, 0.7483, 0.0824], ["Si", 0.1372, 0.3876, 0.0453], ["Si", 0.3815, 0.1261, 0.0384], ["Si", 0.1309, 0.8812, 0.0439], ["Si", 0.3681, 0.6209, 0.0428], ["Si", 0.6307, 0.3843, 0.0408], ["Si", 0.8601, 0.1228, 0.0361], ["Si", 0.6257, 0.8711, 0.0403], ["Si", 0.8862, 0.6336, 0.0375], ["Si", 0.918, 0.2525, 0.9806], ["Si", 0.2752, 0.9738, 0.0003], ["Si", 0.007, 0.7779, 0.9971], ["Si", 0.2709, 0.4762, 0.9976], ["Si", 0.4884, 0.277, 0.0003], ["Si", 0.772, 0.9607, 0.9945], ["Si", 0.4766, 0.7644, 0.0033], ["Si", 0.7763, 0.4906, 0.9978], ["Ga", 0.1221, 0.0677, 0.8528], ["Al", 0.9965, 0.2913, 0.8041], ["O", 0.4757, 0.8924, 0.5338], ["O", 0.7604, 0.0723, 0.8653], ["O", 0.8933, 0.3953, 0.9926], ["O", 0.5838, 0.8418, 0.7316], ["O", 0.487, 0.2343, 0.6425], ["Ga", 0.4449, 0.7973, 0.8741], ["Ga", 0.4299, 0.3506, 0.6012], ["O", 0.9403, 0.4821, 0.4672], ["O", 0.7843, 0.5778, 0.859], ["O", 0.2748, 0.7801, 0.7375], ["Ga", 0.3289, 0.9449, 0.7354], ["O", 0.0669, 0.2357, 0.9742], ["O", 0.633, 0.1172, 0.4275], ["Ga", 0.7472, 0.8364, 0.753], ["Al", 0.0143, 0.8266, 0.8378], ["O", 0.509, 0.8444, 0.6327], ["O", 0.1784, 0.1986, 0.8867], ["Ga", 0.0567, 0.7021, 0.6773], ["Ga", 0.5586, 0.3499, 0.5054], ["Ga", 0.704, 0.4886, 0.5885], ["O", 0.0319, 0.9021, 0.7873], ["O", 0.4669, 0.6335, 0.6858], ["O", 0.8685, 0.5526, 0.5756], ["Ga", 0.1798, 0.0423, 0.5543], ["Ga", 0.5849, 0.0304, 0.5192], ["O", 0.7146, 0.5222, 0.6998], ["O", 0.3926, 0.719, 0.8242], ["O", 0.7291, 0.5263, 0.9519], ["O", 0.414, 0.0148, 0.6919], ["Ga", 0.5033, 0.7834, 0.7826], ["Ga", 0.4999, 0.6642, 0.6314], ["Ga", 0.3818, 0.3832, 0.7436], ["O", 0.2623, 0.1019, 0.814], ["O", 0.1374, 0.856, 0.663], ["O", 0.4165, 0.9357, 0.7824], ["O", 0.9257, 0.6457, 0.6486], ["Ga", 0.1895, 0.185, 0.7662], ["O", 0.807, 0.7031, 0.7838], ["Ga", 0.3569, 0.1721, 0.6754], ["O", 0.6817, 0.035, 0.6643], ["Ga", 0.8541, 0.9635, 0.5688], ["O", 0.285, 0.4933, 0.8575], ["O", 0.1212, 0.1207, 0.4343], ["Ga", 0.6109, 0.6108, 0.9255], ["Ga", 0.8533, 0.8713, 0.4913], ["O", 0.9678, 0.9588, 0.4644], ["O", 0.4916, 0.964, 0.4618], ["O", 0.1847, 0.031, 0.7331], ["O", 0.9215, 0.3157, 0.5377], ["O", 0.4305, 0.959, 0.8692], ["O", 0.2774, 0.9437, 0.5905], ["Ga", 0.13, 0.7757, 0.7673], ["Ga", 0.9307, 0.7154, 0.5911], ["O", 0.0651, 0.6867, 0.8141], ["O", 0.0042, 0.2922, 0.6114], ["Ga", 0.5582, 0.9246, 0.6815], ["Ga", 0.3423, 0.2133, 0.5158], ["O", 0.4218, 0.2658, 0.8679], ["O", 0.6742, 0.3884, 0.793], ["O", 0.3075, 0.2434, 0.727], ["Ga", 0.1737, 0.2816, 0.6107], ["O", 0.7071, 0.3359, 0.6257], ["O", 0.9973, 0.1194, 0.8196], ["O", 0.5426, 0.2386, 0.9553], ["O", 0.1492, 0.4526, 0.5756], ["O", 0.2004, 0.1455, 0.6514], ["O", 0.528, 0.4832, 0.6171], ["O", 0.6441, 0.8532, 0.8126], ["O", 0.2844, 0.7947, 0.4662], ["Ga", 0.3782, 0.5537, 0.809], ["O", 0.2383, 0.1989, 0.5652], ["O", 0.7963, 0.8066, 0.6979], ["Ga", 0.518, 0.3305, 0.9103], ["Ga", 0.7965, 0.2295, 0.8857], ["Ga", 0.553, 0.2946, 0.8249], ["O", 0.2915, 0.3886, 0.6328], ["Ga", 0.7373, 0.7304, 0.8439], ["O", 0.601, 0.7258, 0.8827], ["O", 0.8939, 0.8734, 0.9893], ["O", 0.2797, 0.035, 0.5087], ["O", 0.1386, 0.893, 0.8662], ["Al", 0.4111, 0.0406, 0.8245], ["O", 0.9086, 0.8149, 0.5431], ["O", 0.1609, 0.3184, 0.8068], ["O", 0.6897, 0.4303, 0.5329], ["O", 0.3735, 0.8668, 0.9879], ["O", 0.2749, 0.2758, 0.4692], ["O", 0.2254, 0.5209, 0.9526], ["O", 0.4829, 0.4989, 0.9127], ["Ga", 0.2206, 0.8034, 0.6141], ["Ga", 0.9494, 0.6079, 0.7785], ["O", 0.8424, 0.2241, 0.9387], ["O", 0.2132, 0.9965, 0.9521], ["O", 0.7932, 0.9989, 0.7705], ["Ga", 0.6078, 0.4117, 0.6663], ["O", 0.4936, 0.4396, 0.4639], ["O", 0.8038, 0.118, 0.5932], ["O", 0.9532, 0.0187, 0.6996], ["Ga", 0.797, 0.443, 0.8289], ["O", 0.0298, 0.6813, 0.7332], ["Ga", 0.8303, 0.3951, 0.4968], ["O", 0.4263, 0.3508, 0.5456], ["O", 0.9982, 0.0424, 0.9051], ["O", 0.6777, 0.646, 0.621], ["Ga", 0.6534, 0.1573, 0.6201], ["O", 0.7372, 0.9748, 0.9457], ["O", 0.3756, 0.3722, 0.9888], ["O", 0.8914, 0.3132, 0.848], ["O", 0.0125, 0.0586, 0.5622], ["O", 0.8711, 0.8748, 0.6176], ["O", 0.9282, 0.4467, 0.7877], ["O", 0.7687, 0.7644, 0.4627], ["O", 0.3166, 0.7353, 0.9073], ["O", 0.5577, 0.0701, 0.5809], ["O", 0.5342, 0.7058, 0.963], ["Al", 0.3683, 0.9071, 0.491], ["Ga", 0.3173, 0.6327, 0.7081], ["Ga", 0.6291, 0.4969, 0.75], ["Ga", 0.2651, 0.3174, 0.8524], ["O", 0.3001, 0.5304, 0.7539], ["Ga", 0.8326, 0.9494, 0.6669], ["Ga", 0.112, 0.1317, 0.9345], ["O", 0.3408, 0.6765, 0.6064], ["O", 0.7485, 0.9831, 0.5211], ["O", 0.4246, 0.382, 0.799], ["O", 0.5369, 0.6114, 0.7774], ["Ga", 0.454, 0.9372, 0.5881], ["Ga", 0.9868, 0.435, 0.5741], ["O", 0.737, 0.2933, 0.4655], ["Ga", 0.1122, 0.0231, 0.68], ["Ga", 0.3198, 0.5626, 0.909], ["O", 0.5522, 0.1261, 0.811], ["O", 0.5321, 0.3855, 0.7172], ["Ga", 0.9597, 0.0504, 0.7644], ["O", 0.5155, 0.18, 0.504], ["O", 0.6538, 0.3203, 0.8736], ["O", 0.0194, 0.2125, 0.7527], ["Ga", 0.689, 0.0227, 0.8167], ["O", 0.1175, 0.6302, 0.4391], ["O", 0.8704, 0.8369, 0.8638], ["O", 0.1911, 0.5992, 0.6704], ["Al", 0.9318, 0.1966, 0.5749], ["Ga", 0.221, 0.5523, 0.614], ["O", 0.6243, 0.6149, 0.4293], ["Ga", 0.1863, 0.8424, 0.9206], ["O", 0.1024, 0.6974, 0.5959], ["Ga", 0.7697, 0.6575, 0.6698], ["Ga", 0.8457, 0.9694, 0.903], ["O", 0.0752, 0.7599, 0.9524]]}, "definitions": "The barrier for holes is the channel's valence edge less the insulator's, and that for electrons is the insulator's conduction edge less the channel's. By our own rule, the glass's valence edge passes over one filled level for every 20 anions, which in oxides usually puts it 0.2 to 0.7 eV under the highest, and with nitrogen can put it further. Its conduction edge passes over up to as many empty levels that are spread over fewer than ten atoms.", "notes_on_the_results": {"why_null": "Most of this design's stacks have no gap, so charge can cross their interfaces and pin the line-up. The mean barriers are left null, as are those of each stack with no gap."}, "run_times": ["r²SCAN and HSE06 on the channel's crystal in our DFT code (8 atoms): 26 s on 16 vCPUs (Intel Xeon).", "melt, quench and vibrations of the glass with PET-MAD, 6 runs (125 atoms): 2,692 to 2,818 s each on 4 vCPUs (AMD EPYC).", "r²SCAN relaxation of the glass in our DFT code, 6 runs (125 atoms): 127 to 565 s each on 16 vCPUs (AMD EPYC, Intel Xeon).", "levels of the glass in our DFT code, once with HSE06 and twice with dielectric-dependent PBE0, 6 runs (125 atoms): 370 to 1,237 s each on 16 vCPUs (AMD EPYC, Intel Xeon).", "melt and quench of the insulator on the channel with PET-MAD, 10 runs (239 atoms): 941 to 1,585 s each on 16 vCPUs (AMD EPYC).", "r²SCAN relaxation of the stack in our DFT code, 10 runs (239 atoms): 124 to 286 s each on 16 vCPUs (AMD EPYC, Intel Xeon)."]}